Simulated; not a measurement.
{"formula": "BaGa2Se4", "space_group": "Cccm", "property": "point defect", "of": {"defect": "K on Ba's site"}, "method": {"name": "HSE06 supercell at one k-point, with the atoms held where r²SCAN+rVV10 left them after a search in PBEsol, and corrected for its size", "program": "VASP 6.6.1, with our DFT code for the band gap and the permittivities, and pydefect 0.10.1 for the correction", "known_error": "Only two deep acceptors' levels were checked, which were 0.06 and 0.13 eV deeper than measured; it binds localised holes less deeply than our study in r²SCAN, by up to 2 eV in the widest gaps."}, "notes": ["Charges from +3 to −1 were calculated, in a supercell of 56 atoms whose images lie 12.5 Å apart. There, at one mean-value k-point, away from Γ, VASP relaxed 14 defect structures with PBEsol, and then, with r²SCAN+rVV10, the best at each charge that the defect held. A relaxation stops, often at its first step in the second functional, once it is predicted to gain under 4 meV more in the first or 8 meV in the second, and that gain is counted. One that runs out of steps may have up to 50 meV left. The size correction (after Kumagai and Oba) uses a static permittivity of 8.0 to 10.9 by axis.", "This K has no valence electron left to give once the defect's charge is −1, so at +1 the further holes are on the host's atoms. Only the nearest neighbours are listed, so longer bonds may be left out.", "The remaining notes are on the crystal's structure and ground state.", "The gap in r²SCAN+rVV10 is typically 20 to 30% too narrow, by our tests."], "caution": "Some of these results are doubtful; see the notes after them.", "structure": {"cell": {"a": 6.269, "b": 11.285, "c": 11.334}, "sites": [["Ba", "4a", 0, 0, 0.25], ["Ga", "8l", 0.0007, 0.2573, 0], ["Se", "8k", 0.25, 0.25, 0.163], ["Se", "8l", 0.2405, 0.9131, 0]], "relaxed_in": "r²SCAN+rVV10", "starting_structure": "a calculated one from the Materials Project"}, "values": {"host_band_gap_eV": 2.81, "stable_charges": null, "transition_levels": [{"charges": "+1/0", "above_valence_band_eV": null, "below_conduction_band_eV": null}, {"charges": "0/-1", "above_valence_band_eV": null, "below_conduction_band_eV": null}]}, "ground_state": {"method": "r²SCAN+rVV10", "program": "our DFT code", "energy_above_hull_meV_per_atom": 0, "magnetic_order": "none"}, "notes_on_the_results": {"notes": ["VASP then ran HSE06 on three of the defect's structures and on the perfect cell, with the atoms held. Those are the states that were stable in r²SCAN or might become so, and the hybrid hasn't tested any other charge. The valence-band top is the perfect cell's highest level, moved by r²SCAN's step from its k-point to the true top, and the gap of 2.8 eV is HSE06's by our DFT code.", "As the Fermi level rises through the gap, the defect's charge seems to go from +1 to 0, then −1. (+1/0) isn't settled: at a charge of 0, the study in r²SCAN, with self-interaction taken out, traps its hole, and the hybrid binds it less than that study does, and by under 0.6 eV if at all, on a structure from that study. The charge of +1 may not be stable at all, since the state at a charge of 0 may lie lower. (0/−1) isn't settled: at a charge of 0, the study in r²SCAN, with self-interaction taken out, traps its hole, and the hybrid binds it less than that study does, and by under 0.6 eV if at all, on a structure from that study. Whatever that state's energy, the charges +1 and −1 cross 0.14 eV above the valence-band top and 2.68 eV below the conduction-band bottom, so the acceptor level is at least that deep.", "Counting from the valence-band top, the study from r²SCAN+rVV10's energies, in the same gap, has (0/−1) at 0.34 eV. That study's energy at a charge of 0 isn't plain r²SCAN's, whose self-interaction tends to spread a carrier. The trapped hole's energy is taken from its orbital, as calculated in the same structure without that carrier.", "At a charge of −1, it has 8 Se at 3.36 to 3.40 Å and 4 Ga at 4.04 Å, where Ba had 8 Se at 3.37 Å and 4 Ga at 4.06 Å. At a charge of +1, it has 8 Se at 3.23 to 3.46 Å and 4 Ga at 3.87 to 4.16 Å, where Ba had 8 Se at 3.37 Å and 4 Ga at 4.06 Å, and two Se have formed a bond of 2.42 Å.", "With self-interaction taken out, the study in r²SCAN traps a hole 0.34 eV from the valence-band top, at a charge of 0. Methods can differ by half an eV or more on such a carrier, even on one structure.", "These further numbers aren't settled. A state at a charge of 0 isn't counted, since a carrier is bound less than in r²SCAN with its self-interaction taken out. If it is counted, then by HSE06's own states, at +1, 0 and −1, the metastable (0/−1) lies 0.08 eV above the valence-band top. The energy of so spread a hole depends on the cell. At its one k-point, the perfect crystal's highest filled level lies 0.15 eV below the valence-band top, and the hole gains up to 0.08 eV by exchange with itself.", "No starting structure put a second hole into the first one's distortion, so a state with two may lie lower than any here, which would deepen its level or add one.", "HSE06 often makes so wide a gap too narrow, by a few tenths of an eV or, in the widest, by over 2 eV, so levels may lie further from one edge or both than is given, and one just inside the true gap may be missed."]}, "run_times": {"this_property": ["Our DFT code, r²SCAN single point, 2 runs (14 atoms): 8 s (24 k-points) and 24 s (108 k-points) on 4 vCPUs.", "Our DFT code, r²SCAN single point with band energies, 3 runs (14 atoms, 24 k-points): from 9 s (bands at 6 k-points) to 20 s (bands at 50 k-points) on 4 vCPUs, summing to 45 s.", "Our DFT code, HSE06 single point with band energies (14 atoms, 24 k-points, bands at 2 k-points): 2.6 min on 16 vCPUs (Intel Xeon).", "Our DFT code, r²SCAN single point with band energies (14 atoms, 75 k-points, bands at 4 k-points): 24 s on 4 vCPUs (Intel Xeon).", "Our DFT code, r²SCAN DFPT Γ-point phonons, permittivity and Born charges with their ground state (14 atoms, 48 k-points, further k-points of its own for the field's response): 2.1 min on 16 vCPUs (Intel Xeon).", "pydefect, finite-size charge corrections, 22 runs: 2 to 3 s each on 4 vCPUs, summing to 52 s.", "Its runs, timed or not, include those on the perfect crystal, and the semilocal search for the defect's structures."]}}